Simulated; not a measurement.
{"formula": "CdP2O6", "space_group": "C2/c", "property": "electronic permittivity and Born charges", "method": {"name": "HSE06 perturbation theory, with the ions held, on the structure from r²SCAN", "program": "dft", "known_error": "In our tests of HSE06 on 19 crystals without moments, the electronic permittivity was typically 2% from the measured one, and at worst 35% too low."}, "notes": ["The indices and the reflectance, at normal incidence, hold well below the gap and above the vibrations, and the polarisability is by Clausius and Mossotti's relation. A single permittivity is a mean over directions, and the single index and the reflectance follow from the mean electronic permittivity. The principal indices are listed lowest first, and the birefringence is their spread.", "Tensors have x along a and y in the plane of a and b, and a Born tensor is that of the atom at its site's listed position, with a row for each direction of the field. An element's sites are numbered in the structure's order.", "The structure's stability wasn't tested in HSE06.", "The remaining notes are on the crystal's structure and ground state.", "A real form can lie above another if it is made at high pressure or temperature. DFT can also misrank two forms, as r²SCAN puts rutile above anatase, and hcp Co above bcc.", "The gap in r²SCAN is typically 20 to 30% too narrow, by our tests."], "values": {"electronic_permittivity": 2.52, "refractive_index": 1.59, "principal_refractive_indices": [1.579, 1.587, 1.597], "birefringence": 0.019, "reflectance_below_the_gap": 0.052, "electronic_polarisability_Å3_per_formula_unit": 9.85, "electronic_permittivity_tensor": [[2.5, 0, 0.01], [0, 2.55, 0], [0.01, 0, 2.51]], "born_charges_e": [{"site": "Cd1", "mean": 2.52, "tensor": [[2.51, 0.07, -0.17], [-0.01, 2.43, 0.01], [-0.23, 0.29, 2.61]]}, {"site": "Cd2", "mean": 2.64, "tensor": [[2.61, 0, -0.16], [0, 2.66, 0], [0.06, 0, 2.64]]}, {"site": "P1", "mean": 3.59, "tensor": [[3.5, 0.09, 0.14], [-0.23, 3.91, 0.36], [0.06, -0.5, 3.34]]}, {"site": "P2", "mean": 3.61, "tensor": [[3.56, -0.55, 0.46], [-0.17, 3.7, -0.02], [0.31, 0.38, 3.57]]}, {"site": "O1", "mean": -1.63, "tensor": [[-2.01, -0.14, 0.36], [-0.37, -1.35, 0.5], [0.39, 0.25, -1.53]]}, {"site": "O2", "mean": -1.49, "tensor": [[-1.24, -0.49, 0.3], [-0.48, -1.89, 0.48], [0.29, 0.57, -1.35]]}, {"site": "O3", "mean": -1.72, "tensor": [[-1.56, 0.73, -0.57], [0.78, -2.02, 0.79], [-0.54, 0.73, -1.59]]}, {"site": "O4", "mean": -1.76, "tensor": [[-1.39, 0.8, -0.67], [0.68, -2.03, 0.95], [-0.56, 0.97, -1.84]]}, {"site": "O5", "mean": -1.68, "tensor": [[-2.37, -0.56, 0.03], [-0.45, -1.42, 0.32], [-0.12, 0.24, -1.24]]}, {"site": "O6", "mean": -1.5, "tensor": [[-1.06, 0.2, 0.11], [0.24, -1.44, -0.66], [0.26, -0.74, -1.98]]}]}, "structure": {"cell": {"a": 12.498, "b": 8.648, "c": 10.473, "beta": 119.87}, "sites": [["Cd", "4c", 0.25, 0.25, 0], ["Cd", "4e", 0, 0.5356, 0.25], ["P", "8f", 0.0074, 0.2304, 0.4778], ["P", "8f", 0.1892, 0, 0.6899], ["O", "8f", 0.0415, 0.2584, 0.9184], ["O", "8f", 0.0489, 0.3633, 0.4257], ["O", "8f", 0.0931, 0.1361, 0.163], ["O", "8f", 0.1175, 0.1077, 0.5483], ["O", "8f", 0.2064, 0.4308, 0.8239], ["O", "8f", 0.219, 0.079, 0.8277]], "relaxed_in": "r²SCAN", "starting_structure": "a measured one from the Crystallography Open Database"}, "ground_state": {"method": "r²SCAN", "program": "dft", "energy_above_hull_meV_per_atom": 7, "magnetic_order": "none"}, "notes_on_the_results": {"notes": ["The remaining notes are on the crystal's structure and ground state.", "The crystal lies 7 meV per atom above another structure of this formula, one from the Materials Project in space group Pbca."]}, "run_times": {"this_property": ["HSE06 single point (36 atoms, 9 k-points): 51 s on 16 vCPUs (Intel Xeon).", "HSE06 DFPT permittivity and Born charges with their ground state (36 atoms, 9 k-points, further k-points of its own for the field's response): 3.0 min on 32 vCPUs (Intel Xeon).", "Together these used 1.8 vCPU-hours."]}}